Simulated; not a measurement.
{"formula": "BaPdBi3", "space_group": "Pmn2_1", "property": "orbital make-up of the electronic states", "method": {"name": "r²SCAN+rVV10, with Löwdin's projections of the states", "program": "our DFT code", "known_error": "In our tests on 61 crystals, our DFT code and VASP agreed within 0.05 eV on a centre and 1 point on a share nine times in ten, but another choice of orbitals often changes a share by 10 to 60% of itself, and typically moves a centre by 0.1 eV, or by 0.3 for an early metal's d and 0.7 for a metal's p."}, "notes": ["Our DFT code projects the states on free atoms' orbitals, made orthogonal by Löwdin's method, and our own script averages over energy, so counts and shares are approximate.", "A shell's centre is the mean energy of the middle 80% of its filled states, over all its element's atoms, and its marks are the means around their 10% and 90% points. Its count includes its share of the bonds, so a formally empty shell has one too.", "Energies are from the Fermi level, and states are counted down to −12 eV, or −17 for Ba 5p, Bi 6s and Bi 6p. A shell may have gaps between its marks, so its centre is a mean and needn't be a level. Weight in a distant band can pull a mark far out, and the centre too.", "Densities of states are of both spins, and are converged to about 5%, except beside narrow peaks and in dips. Those at the Fermi level are averaged over about 0.1 eV, so beside a steep edge they take in its tail.", "The rest of the states lies in shells that aren't named, such as most elements' outer s, or in no orbital, as between the atoms. Most metals' empty p shells aren't projected on, so their neighbours' counts and shares take in part of that weight.", "The empty d shell of Ba is projected on for the shares, and not for the counts.", "The d shell of Ba is wide enough to take in part of the neighbours' states, so its weight at the Fermi level can be too high.", "These states are calculated without spin–orbit coupling, which would split Ba 5p and Bi 6p."], "values": {"filled_shells": {"Ba 5p": {"electrons_per_atom": 6.0, "centre_eV": -14.02, "lower_mark_eV": -14.2, "upper_mark_eV": -13.2}, "Pd 4d": {"electrons_per_atom": 9.4, "centre_eV": -3.31, "lower_mark_eV": -4.3, "upper_mark_eV": -1.8}, "Bi 6s": {"electrons_per_atom": 1.9, "centre_eV": -10.99, "lower_mark_eV": -12.3, "upper_mark_eV": -7.0}, "Bi 6p": {"electrons_per_atom": 3.5, "centre_eV": -2.68, "lower_mark_eV": -5.5, "upper_mark_eV": -0.6}}, "states_at_the_fermi_level_per_eV_per_atom": 0.5, "mean_states_per_eV_per_atom_in_ranges_from_the_fermi_level": {"−1.5 to 0 eV": 0.49, "−0.3 to 0 eV": 0.51, "0 to 0.3 eV": 0.49, "0 to 1.5 eV": 0.5}, "shares_at_the_fermi_level_percent": {"Bi 6p": 66, "Ba 5d": 12, "Pd 4d": 11, "Bi 6s": 6, "the rest": 6}, "states_at_the_fermi_level_per_eV_per_atom_of_its_element": {"Ba 5d": 0.29, "Pd 4d": 0.27, "Bi 6s": 0.047, "Bi 6p": 0.55}}, "structure": {"cell": {"a": 7.095, "b": 6.495, "c": 6.658}, "sites": [["Ba", "2a", 0, 0.1582, 0], ["Pd", "2a", 0, 0.6108, 0.2592], ["Bi", "2a", 0, 0.9006, 0.5523], ["Bi", "4b", 0.2387, 0.3273, 0.4572]], "relaxed_in": "r²SCAN+rVV10", "starting_structure": "a calculated one from the Alexandria database"}, "ground_state": {"method": "r²SCAN+rVV10", "program": "our DFT code", "energy_above_hull_meV_per_atom": 64, "magnetic_order": "none"}, "notes_on_the_results": {"notes": ["Within 1.5 eV of the Fermi level the density of states, per eV and atom and averaged over about 0.1 eV, is highest (0.73) at the lower end of that range. Within 1.5 eV of the Fermi level it is lowest (0.35) at +0.80 eV."]}, "run_times": {"this_property": ["Our DFT code, r²SCAN+rVV10 single point with density of states, 2 runs (10 atoms, 180 k-points, 10×10×10 k-mesh for the density of states): 75 to 78 s each on 16 vCPUs (AMD EPYC).", "Of these, the runs added for the analysis of the shells (methods run: r²SCAN+rVV10) used 20 vCPU-minutes.", "Of these, the runs added for the analysis of the Fermi level (methods run: r²SCAN+rVV10) used 21 vCPU-minutes.", "A calculation may also rest on runs that weren't added for it."]}}